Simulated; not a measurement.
{"formula": "Sc2Zr3", "space_group": "R-3m", "property": "optical response and colour of a metal", "method": {"name": "r²SCAN", "program": "dft", "known_error": "In our tests on 21 metals, its reflectance near 633 nm missed the measured one by 4 percentage points in the median, but by 19 to 28 in copper, TiN and AuAl₂, and in an earlier test by 38 in VN."}, "notes": ["The spectrum is that of independent particles, without local fields or spin–orbit coupling. The free electrons' damping isn't calculated, but taken as 0.1 eV. The transitions between bands are smeared by 0.1 eV, and their lifetimes, which would smooth peaks and dips, are left out.", "A reflectance is a flat surface's at normal incidence, and the colour is that of its mirror reflection in daylight. They and ε are means over polarisations. The film is free-standing and has that mean ε, and the sunlight is AM1.5G. The sphere is far smaller than the wavelength, and a value for a range is a mean over photon energy.", "These are the figures of the magnetic order that is given, and can change much with that order. The plasma energy and colour can be far off if the moments are false.", "The lowest plasmon is taken as the first energy at which ε₁ rises through zero with an ε₂ under 2, or under 5 if that zero is sharp. The strongest peak of energy loss can lie far higher.", "The remaining notes are on the crystal's structure and ground state.", "Another structure of this formula, one from our own calculations in space group P-1, lies 76 meV per atom below the crystal."], "caution": "The crystal's structure or ground state is in some doubt; see the notes after the results.", "values": {"unscreened_plasma_energy_of_free_electrons_eV": 3.44, "least_unscreened_plasma_energy_over_polarisations_eV": 2.73, "polarisation_of_plasmon_and_onset": "across c", "lowest_plasmon_eV": 7.32, "interband_onset_eV": null, "reflectance_percent": {"450 nm": 49, "550 nm": 52, "633 nm": 57, "650 nm": 57}, "permittivity_at_633_nm": {"ε1": -4.4, "ε2": 17}, "interband_ε2": {"0.5 eV": 89, "0.75 eV": 58, "1 eV": 37, "1.25 eV": 30, "1.5 eV": 21, "2 eV": 16, "3 eV": 14, "5 eV": 5.6}, "plasmonic_quality_−ε1/ε2_at_633_nm": 0.26, "colour_CIELAB": {"L*": 78, "a*": 2, "b*": 3, "C*": 4}, "sunlight_absorbed_by_an_opaque_piece_percent": 38, "daylight_through_a_10_nm_film_percent": 28, "width_of_hyperbolic_range_eV": 0.0, "absorption_of_a_small_sphere_in_water_um2_per_um3": {"400 to 700 nm": 17, "700 to 1350 nm": 5.4}, "mean_interband_ε2_from_800_to_2500_nm": 44}, "structure": {"cell": {"a": 3.218, "c": 39.778}, "sites": [["Sc", "6c", 0, 0, 0.4], ["Zr", "3a", 0, 0, 0], ["Zr", "6c", 0, 0, 0.1987]], "relaxed_in": "r²SCAN", "starting_structure": "a calculated one from the Alexandria database"}, "ground_state": {"method": "r²SCAN", "program": "dft", "energy_above_hull_meV_per_atom": 90, "magnetic_order": "antiferromagnetic"}, "notes_on_the_results": {"notes": ["The free electrons' plasma energy is 3.44 eV (3.7 across c and 2.7 along c). The plasmon is given for light polarised across c, where the crystal conducts best. With the transitions between bands, the lowest plasmon lies at 7.32 eV, where that polarisation's ε₁ rises through zero and ε₂, with the free electrons' part, is 2.1. With such a loss a zero counts only if its width is under a fifth of its energy, and this one's width is 1.10 eV. By axis, the lowest plasmons are: 7.32 eV across c and 7.31 eV (a zero at 0.14 eV is too damped) along c.", "For light polarised across c, the ε₂ of the transitions between bands is already over 1 at 0.3 eV, the lowest energy that is looked at, so no onset is given. A clear window, in which it stays under 1 just above the plasmon, is looked for only where the plasmon lies under 5 eV.", "The absorption of a small sphere of it in water has no strong, clear peak between 0.5 and 5 eV, but rises to 91 μm² per μm³ by 5 eV. The sphere's plasmon needs ε₁ near −3.5 and a small ε₂.", "The remaining notes are on the crystal's structure and ground state.", "DFT often gives a metal weak moments that the real one lacks, so this one's may not be real."]}, "run_times": {"this_property": ["r²SCAN single point with independent-particle optics (5 atoms, 675 k-points, 90 bands, k·p interpolation between the k-points, spin-polarised): 2.2 min on 4 vCPUs (AMD EPYC)."]}}